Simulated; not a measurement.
{"formula": "La3Pt8Au", "space_group": "R3m", "property": "orbital make-up of the electronic states", "method": {"name": "r²SCAN, with Löwdin's projections of the states", "program": "our DFT code", "known_error": "In our tests on 61 crystals, our DFT code and VASP agreed within 0.05 eV on a centre and 1 point on a share nine times in ten, but another choice of orbitals often changes a share by 10 to 60% of itself, and typically moves a centre by 0.1 eV, or by 0.3 for an early metal's d and 0.7 for a metal's p."}, "notes": ["Our DFT code projects the states on free atoms' orbitals, made orthogonal by Löwdin's method, and our own script averages over energy, so counts and shares are approximate.", "A shell's centre is the mean energy of the middle 80% of its filled states, over all its element's atoms, and its marks are the means around their 10% and 90% points. Its count includes its share of the bonds, so a formally empty shell has one too.", "Energies are from the Fermi level, and states are counted down to −12 eV, or −17 for La 5d. A shell may have gaps between its marks, so its centre is a mean and needn't be a level. Weight in a distant band can pull a mark far out, and the centre too.", "Densities of states are of both spins, and are converged to about 5%, except beside narrow peaks and in dips. Those at the Fermi level are averaged over about 0.1 eV, so beside a steep edge they take in its tail.", "The rest of the states lies in shells that aren't named, such as most elements' outer s, or in no orbital, as between the atoms. Most metals' empty p shells aren't projected on, so their neighbours' counts and shares take in part of that weight.", "The d shell of La is wide enough to take in part of the neighbours' states, so its weight in the filled states and at the Fermi level can be too high.", "The f shell of La is empty in the free atom, so its count is mixed in from other states, and its weight in the filled states and at the Fermi level depends much on the projection.", "These states are calculated without spin–orbit coupling, which would split Au 5d and Pt 5d."], "values": {"filled_shells": {"La 5d": {"electrons_per_atom": 2.2, "centre_eV": -3.46, "lower_mark_eV": -6.0, "upper_mark_eV": -0.7}, "La 4f": {"electrons_per_atom": 0.2, "centre_eV": -2.61, "lower_mark_eV": -5.0, "upper_mark_eV": -0.6}, "Pt 5d": {"electrons_per_atom": 8.9, "centre_eV": -3.35, "lower_mark_eV": -5.4, "upper_mark_eV": -1.4}, "Au 5d": {"electrons_per_atom": 9.7, "centre_eV": -3.94, "lower_mark_eV": -5.1, "upper_mark_eV": -2.2}}, "states_at_the_fermi_level_per_eV_per_atom": 0.56, "mean_states_per_eV_per_atom_in_ranges_from_the_fermi_level": {"−1.5 to 0 eV": 0.59, "−0.3 to 0 eV": 0.43, "0 to 0.3 eV": 0.45, "0 to 1.5 eV": 0.45}, "shares_at_the_fermi_level_percent": {"Pt 5d": 50, "La 5d": 20, "La 4f": 2, "Au 5d": 1, "the rest": 26}, "states_at_the_fermi_level_per_eV_per_atom_of_its_element": {"La 5d": 0.45, "La 4f": 0.056, "Pt 5d": 0.42, "Au 5d": 0.054}}, "structure": {"cell": {"a": 5.468, "c": 26.918}, "sites": [["La", "3a", 0, 0, 0], ["La", "3a", 0, 0, 0.1302], ["La", "3a", 0, 0, 0.5191], ["Pt", "3a", 0, 0, 0.3197], ["Pt", "3a", 0, 0, 0.82], ["Pt", "9b", 0.1668, 0.8332, 0.4037], ["Pt", "9b", 0.1683, 0.8317, 0.9028], ["Au", "3a", 0, 0, 0.6387]], "relaxed_in": "r²SCAN", "starting_structure": "a calculated one from the Alexandria database"}, "ground_state": {"method": "r²SCAN", "program": "our DFT code", "energy_above_hull_meV_per_atom": 0, "magnetic_order": "none"}, "notes_on_the_results": {"notes": ["Within 1.5 eV of the Fermi level the density of states, per eV and atom and averaged over about 0.1 eV, is highest (1.23) at the lower end of that range. Within 1.5 eV of the Fermi level it is lowest (0.28) at +0.35 eV."]}, "run_times": {"this_property": ["Our DFT code, r²SCAN single point with density of states (12 atoms, 8×8×8 k-mesh, 14×14×14 k-mesh for the density of states): 89 s on 16 vCPUs (AMD EPYC)."]}}